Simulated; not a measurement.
{"formula": "Tl2MnHf2S6", "space_group": "C2/m", "property": "band gap", "method": {"name": "HSE06, without phonons or spin–orbit coupling, but for the values that name the coupling", "program": "dft", "known_error": "In our tests on 44 magnetic insulators of 3d metals, HSE06 missed the measured gap, mostly an edge of absorption, by 0.7 eV on average, and was usually too wide."}, "notes": ["Whether the gap is direct is judged in the zone of the magnetic cell, which is twice as large as the crystal's primitive cell and folds its bands.", "That is with the moments along c, and is only an estimate, since a magnet's band edges may be other states in the two methods.", "The remaining notes are on the crystal's structure and ground state.", "r²SCAN can choose the wrong magnetic order, or give one to a crystal that really has none."], "structure": {"cell": {"a": 6.412, "b": 11.126, "c": 7.886, "beta": 105.32}, "sites": [["Tl", "4g", 0, 0.1642, 0], ["Mn", "2c", 0, 0, 0.5], ["Hf", "4h", 0, 0.3332, 0.5], ["S", "4i", 0.2789, 0, 0.3141], ["S", "8j", 0.232, 0.1707, 0.6882]], "relaxed_in": "r²SCAN", "starting_structure": "a calculated one from the Alexandria database"}, "values": {"band_gap_eV": 2.06, "gap_type": "indirect", "least_direct_gap_eV": 2.21, "band_gap_with_spin_orbit_eV": 2.03}, "ground_state": {"method": "r²SCAN", "program": "dft", "energy_above_hull_meV_per_atom": 0, "band_gap_eV": 1.48, "band_gap_with_spin_orbit_eV": 1.45, "magnetic_order": "antiferromagnetic"}, "notes_on_the_results": {"notes": ["The gap with spin–orbit coupling is HSE06's, less the 0.03 eV that the coupling takes from the gap in r²SCAN on this structure."]}, "run_times": {"this_property": ["HSE06 single point with band energies (22 atoms, 18 k-points, bands at 12 k-points, spin-polarised): 64 s on 32 vCPUs (AMD EPYC)."]}}